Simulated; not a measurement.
{"formula": "Sr2AlSnTe5", "space_group": "Cmc2_1", "property": "orbital make-up of the electronic states", "method": {"name": "r²SCAN+rVV10, with Löwdin's projections of the states", "program": "our DFT code", "known_error": "In our tests on 61 crystals, our DFT code and VASP agreed within 0.05 eV on a centre and 1 point on a share nine times in ten, but another choice of orbitals often changes a share by 10 to 60% of itself, and typically moves a centre by 0.1 eV, or by 0.3 for an early metal's d and 0.7 for a metal's p."}, "notes": ["Our DFT code projects the states on free atoms' orbitals, made orthogonal by Löwdin's method, and our own script averages over energy, so counts and shares are approximate.", "A shell's centre is the mean energy of the middle 80% of its filled states, over all its element's atoms, and its marks are the means around their 10% and 90% points. Its count includes its share of the bonds, so a formally empty shell has one too.", "Energies are from the Fermi level, and states are counted down to −17 eV. A shell may have gaps between its marks, so its centre is a mean and needn't be a level. Weight in a distant band can pull a mark far out, and the centre too.", "Densities of states are of both spins, and are converged to about 5%, except beside narrow peaks and in dips. Those at the Fermi level are averaged over about 0.1 eV, so beside a steep edge they take in its tail.", "The rest of the states lies in shells that aren't named, such as most elements' outer s, or in no orbital, as between the atoms. Most metals' empty p shells aren't projected on, so their neighbours' counts and shares take in part of that weight.", "The empty d shell of Sr is projected on for the shares, and not for the counts.", "The d shell of Sr is wide enough to take in part of the neighbours' states, so its weight at the Fermi level can be too high.", "These states are calculated without spin–orbit coupling, which would split Sn 5p and Te 5p."], "values": {"filled_shells": {"Al 3p": {"electrons_per_atom": 1.9, "centre_eV": null, "lower_mark_eV": null, "upper_mark_eV": -1.7}, "Sn 5s": {"electrons_per_atom": 1.7, "centre_eV": -6.46, "lower_mark_eV": -10.5, "upper_mark_eV": -0.7}, "Sn 5p": {"electrons_per_atom": 2.1, "centre_eV": null, "lower_mark_eV": null, "upper_mark_eV": -1.6}, "Te 5s": {"electrons_per_atom": 1.8, "centre_eV": -10.93, "lower_mark_eV": -11.7, "upper_mark_eV": -8.0}, "Te 5p": {"electrons_per_atom": 4.8, "centre_eV": -2.28, "lower_mark_eV": -4.5, "upper_mark_eV": -0.9}}, "states_at_the_fermi_level_per_eV_per_atom": 0.29, "mean_states_per_eV_per_atom_in_ranges_from_the_fermi_level": {"−1.5 to 0 eV": 0.59, "−0.3 to 0 eV": 0.25, "0 to 0.3 eV": 0.26, "0 to 1.5 eV": 0.074}, "shares_at_the_fermi_level_percent": {"Te 5p": 60, "Sn 5s": 21, "Sr 4d": 6, "Sn 5p": 5, "Al 3p": 2, "Te 5s": 1, "the rest": 5}, "states_at_the_fermi_level_per_eV_per_atom_of_its_element": {"Sr 4d": 0.079, "Al 3p": 0.053, "Sn 5s": 0.54, "Sn 5p": 0.13, "Te 5s": 0.007, "Te 5p": 0.31}}, "structure": {"cell": {"a": 4.31, "b": 20.304, "c": 13.547}, "sites": [["Sr", "4a", 0, 0.1093, 0], ["Sr", "4a", 0, 0.1222, 0.3697], ["Al", "4a", 0, 0.4354, 0.2377], ["Sn", "4a", 0, 0.2192, 0.6507], ["Te", "4a", 0, 0.0457, 0.6262], ["Te", "4a", 0, 0.2771, 0.9964], ["Te", "4a", 0, 0.3137, 0.3106], ["Te", "4a", 0, 0.3594, 0.6812], ["Te", "4a", 0, 0.4996, 0.4018]], "relaxed_in": "r²SCAN+rVV10", "starting_structure": "a calculated one from the Alexandria database"}, "ground_state": {"method": "r²SCAN+rVV10", "program": "our DFT code", "energy_above_hull_meV_per_atom": 43, "magnetic_order": "none"}, "notes_on_the_results": {"notes": ["Part of Al 3p lies far down, among the s bands, which pull its lower mark down to −11.2 eV, and can pull its centre too, which comes out at −5.18 eV, so neither is given as a value.", "Part of Sn 5p lies far down, among the s bands, which pull its lower mark down to −11.0 eV, and can pull its centre too, which comes out at −4.04 eV, so neither is given as a value.", "Within 1.5 eV of the Fermi level the density of states, per eV and atom and averaged over about 0.1 eV, is highest (1.13) at the lower end of that range. Unaveraged, it is under 0.002, as in a gap or a very light band, from about +0.63 to +1.53 eV."]}, "run_times": {"this_property": ["Our DFT code, r²SCAN+rVV10 single point with density of states, 2 runs (18 atoms, 243 k-points, 1,280-point k-mesh for the density of states): 4.0 to 8.9 min each on 16 vCPUs.", "Of these, the runs added for the analysis of the shells (methods run: r²SCAN+rVV10) used 2.4 vCPU-hours.", "Of these, the runs added for the analysis of the Fermi level (methods run: r²SCAN+rVV10) used 63 vCPU-minutes.", "A calculation may also rest on runs that weren't added for it."]}}